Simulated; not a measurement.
{"series": "Ta(N(CH3)2)5* → Ta(CH3NCH2)(N(CH3)2)4* + H*, on the clean faces of conductors", "what_changes": "the face", "about": "These values are gathered from the members' own records, and the series may have further members that aren't given here. A pair of members is compared in the methods that have both. The methods disagree on it if two put it in opposite orders, each by more than any stated margin, and it's otherwise too close to tell if one is within that margin. Signs are counted likewise. A percentage is null where the mean size is within the margin. Agreement between methods doesn't show that they're right.", "quantities": [{"quantity": "the reaction's energy, in eV", "methods_and_checks": ["Plane-wave PAW DFT. rev-vdW-DF2 made the structures and vibrations, from starts that learned potentials proposed, and r²SCAN+rVV10, optB88-vdW and RPBE are single points on those structures. optB88-vdW is close kin to rev-vdW-DF2, so their agreement shows little, and RPBE has no dispersion, so it binds large fragments too weakly. A star marks what is adsorbed. Each fragment is alone in its cell on a clean face, where a film that grows is crowded and rough. Energies are electronic, with no zero-point energy unless they say so. Against 9 binding energies of H, O and small molecules on Ru, Rh and Ir, derived from measurements, the mean absolute error was 0.33 eV (29% of the mean size) in rev-vdW-DF2, 0.49 (43%) in r²SCAN+rVV10, 0.33 (29%) in optB88-vdW and 0.29 (25%) in RPBE. In rev-vdW-DF2, all of them were too strong. RPBE's error is mostly that of NH₃ and two alkanes, which it binds too weakly or not at all. In rev-vdW-DF2, 7 differences between them of over 0.2 eV (0.61 on average) were 25% off, and 100% had the right sign. So rev-vdW-DF2 missed our pass mark (0.2 eV and 25%, with differences under 50% off and 85% right in sign). Trends between faces are barely tested. No measured case had a halogen, a precursor or a large ligand, or was on Mo or a compound. In all 26 whole reactions that were checked against tabulated enthalpies (of metal halides, carbonyls and RuO₄), all four methods put the way from the gaseous precursor to the film too far uphill, by a mean 1.6 to 1.9 eV a molecule (47% to 57% of the mean size). Their spread doesn't show this error, and how it's shared among the steps is unknown."], "members": [{"member": "Al₃Ta(110)", "note": "Ta(N(CH3)2)5* is taken as it lands from the gas, with no full bond from its Ta to the slab. A form with one may be much lower, and may be the one in which it lands on another face.", "rev-vdW-DF2": 0.01, "r²SCAN+rVV10": -0.02, "optB88-vdW": 0.02, "RPBE": 0.66}, {"member": "TaSi₂(10-12)", "note": "Ta(N(CH3)2)5* is taken as it lands from the gas, with no full bond from its Ta to the slab. A form with one may be much lower, and may be the one in which it lands on another face.", "rev-vdW-DF2": -0.48, "r²SCAN+rVV10": -0.76, "optB88-vdW": -0.3, "RPBE": 0.56}, {"member": "ε-TaN(10-11)", "rev-vdW-DF2": -1.32, "r²SCAN+rVV10": -1.44, "optB88-vdW": -1.29, "RPBE": -1.27}], "agreement": {"margin": 0.05, "all methods but RPBE": {"on_each_member's_sign": {"agree": 2, "disagree": 0, "too_close_to_tell": 1}, "on_each_pair's_order": {"agree": 3, "disagree": 0}}, "all methods": {"on_each_member's_sign": {"agree": 1, "disagree": 1, "too_close_to_tell": 1}, "on_each_pair's_order": {"agree": 3, "disagree": 0}}, "r²SCAN+rVV10 against rev-vdW-DF2": {"on_each_member's_sign": {"agree": 2, "disagree": 0, "too_close_to_tell": 1}, "on_each_pair's_order": {"agree": 3, "disagree": 0}, "mean_difference": -0.143, "mean_absolute_difference_as_percent_of_the_mean_size": 23.8, "mean_absolute_difference_in_changes_between_members_as_percent_of_their_mean_size": 18.8}, "optB88-vdW against rev-vdW-DF2": {"on_each_member's_sign": {"agree": 2, "disagree": 0, "too_close_to_tell": 1}, "on_each_pair's_order": {"agree": 3, "disagree": 0}, "mean_difference": 0.0733, "mean_absolute_difference_as_percent_of_the_mean_size": 12.2, "mean_absolute_difference_in_changes_between_members_as_percent_of_their_mean_size": 12.8}, "RPBE against rev-vdW-DF2": {"on_each_member's_sign": {"agree": 1, "disagree": 1, "too_close_to_tell": 1}, "on_each_pair's_order": {"agree": 3, "disagree": 0}, "mean_difference": 0.58, "mean_absolute_difference_as_percent_of_the_mean_size": 96.1, "mean_absolute_difference_in_changes_between_members_as_percent_of_their_mean_size": 74.4}}}, {"quantity": "the barrier, as the rise from the reactants to the highest of them, the top and the products, in eV", "methods_and_checks": ["Plane-wave PAW DFT. rev-vdW-DF2 made the structures and vibrations, from starts that learned potentials proposed, and r²SCAN+rVV10, optB88-vdW and RPBE are single points on those structures. optB88-vdW is close kin to rev-vdW-DF2, so their agreement shows little, and RPBE has no dispersion, so it binds large fragments too weakly. A star marks what is adsorbed. Each fragment is alone in its cell on a clean face, where a film that grows is crowded and rough. Energies are electronic, with no zero-point energy unless they say so. Against 15 barriers of small molecules on Ru, Rh, Ir and NiAl, derived from measurements (three are those of functionals that match molecular beams, one of them RPBE), the mean absolute error was 0.41 eV (46% of the mean size) in rev-vdW-DF2, 0.50 (55%) in r²SCAN+rVV10, 0.35 (39%) in optB88-vdW and 0.16 (18%) in RPBE. On average rev-vdW-DF2 put the 7 from the gas 0.56 eV (77%) too low, the 5 splittings on the surface 0.29 eV (31%) too low and the 3 recombinations 0.28 eV (22%) too high. In rev-vdW-DF2, 29 differences between them of over 0.2 eV (0.87 on average) were 58% off, and 86% had the right sign. So rev-vdW-DF2 missed our pass mark (0.2 eV and 25%, with differences under 50% off and 85% right in sign). RPBE met it. Trends between faces are barely tested. No measured case had a halogen, a precursor or a large ligand, or was on Mo or a silicide. In all 26 whole reactions that were checked against tabulated enthalpies (of metal halides, carbonyls and RuO₄), all four methods put the way from the gaseous precursor to the film too far uphill, by a mean 1.6 to 1.9 eV a molecule (47% to 57% of the mean size). Their spread doesn't show this error, and how it's shared among the steps is unknown."], "members": [{"member": "Al₃Ta(110)", "note": "Ta(N(CH3)2)5* is taken as it lands from the gas, with no full bond from its Ta to the slab. A form with one may be much lower, and may be the one in which it lands on another face. ", "rev-vdW-DF2": 1.14, "r²SCAN+rVV10": 1.19, "optB88-vdW": 1.11, "RPBE": 1.16}, {"member": "TaSi₂(10-12)", "note": "Ta(N(CH3)2)5* is taken as it lands from the gas, with no full bond from its Ta to the slab. A form with one may be much lower, and may be the one in which it lands on another face. ", "rev-vdW-DF2": 0.41, "r²SCAN+rVV10": 0.34, "optB88-vdW": 0.45, "RPBE": 0.56}, {"member": "ε-TaN(10-11)", "r²SCAN+rVV10": 0.32, "optB88-vdW": 0.4, "RPBE": 0.48}]}]}